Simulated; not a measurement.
{"formula": "Ba2PuOsO6", "space_group": "Fm-3m", "property": "magnetic ground state among collinear orders", "method": {"name": "r²SCAN", "program": "dft", "known_error": "On compounds of Ce, Yb and the actinides in our tests, it told rightly whether a magnet has a net moment or is an antiferromagnet in 29 of 41, and gave moments to 30 of 43 that have no magnetic order."}, "notes": ["The moments are spins alone, and a site's is that within a sphere whose radius is about 0.4 of its atom's shortest bond. That holds only a third to three quarters of a 4d or 5d ion's spin.", "The values with spin–orbit coupling rest on a further run, with no atom moved and the spins started along c. All the others leave it out. A small change in an actinide's spin doesn't show that the coupling matters little.", "A partly filled 5f shell has several states in r²SCAN, and a calculation can end in one that is up to 0.1 eV per atom above the lowest, with another gap and another ranking of the magnetic orders.", "The moments on plutonium are the spins alone, without the orbital moment, which opposes the spin and is usually as large or larger. The real moments on plutonium, and their order, may be quite different, or they may vanish.", "r²SCAN puts the filled 5f levels of plutonium too high and the empty ones too low, which can close a gap.", "Without a U, r²SCAN can turn an insulating oxide or halide with moments into a metal.", "The magnetic orders were compared without spin–orbit coupling, which is strong on Os, and can change which is lowest.", "r²SCAN can give a metal moments that are too large, or that the real one lacks, and can choose the wrong order."], "caution": "Some of these results are doubtful; see the notes after them.", "values": {"magnetic_order": "antiferromagnetic", "kind_of_order_is_decided_in_this_method": true, "net_moment_μB_per_formula_unit": 0.0, "site_moments_μB": {"Pu": [3.94, -3.94], "Os": [1.15, -1.15], "O": [0.11, -0.11, 0.04, -0.04]}, "with_spin_orbit": {"sizes_of_spin_moments_μB": {"Pu": 3.72, "Os": 1.06}}, "without_it_on_the_same_k_points": {"sizes_of_spin_moments_μB": {"Pu": 3.94, "Os": 1.15}}, "list_of_orders": [{"order": "Os opposed to Pu (spins opposed in all of the Os–Pu pairs at 4.20 Å)", "energy_meV_per_magnetic_atom": 0}, {"order": "the ground state's order (spins opposed in 2/3 of the Os–Pu pairs at 4.20 Å)", "energy_meV_per_magnetic_atom": 17.8}, {"order": "spins opposed in half of the Os–Pu pairs at 4.20 Å", "energy_meV_per_magnetic_atom": 37}, {"order": "spins opposed in 1/3 of the Os–Pu pairs at 4.20 Å (0.9 μB on Os)", "energy_meV_per_magnetic_atom": 138}]}, "structure": {"cell": {"a": 8.45}, "sites": [["Ba", "8c", 0.25, 0.25, 0.25], ["Pu", "4a", 0, 0, 0], ["Os", "4b", 0.5, 0.5, 0.5], ["O", "24e", 0.2658, 0, 0]], "relaxed_in": "r²SCAN", "starting_structure": "a calculated one from the Alexandria database"}, "ground_state": {"method": "r²SCAN", "program": "dft", "energy_above_hull_meV_per_atom": 19}, "notes_on_the_results": {"notes": ["By their coarse meshes of k-points, the list's energies can be several meV off.", "Spins are opposed in 2/3 of the Os–Pu pairs at 4.23 Å and in 2/3 of the Os–Os pairs at 5.98 Å. The spins form alternating (110) layers, 3.0 Å apart. The pairs that O bridges at over 140° are Os–O–Pu at 4.23 Å (180°), 2/3 opposed.", "This is the lowest state found from six collinear starts. The list's distances and energies, per Pu or Os atom, are from rougher runs with fewer k-points, on the structure to which parallel spins first relaxed. With the two compared states relaxed and with the full k-points, this state lies 9.3 meV per Pu or Os atom below the state that parallel spins led to. The order that is lowest in the list ends 9.3 meV per Pu or Os atom above this one. Some spins of a parallel start turned over by themselves, so there is no relaxed parallel state to compare with.", "The state that parallel spins led to gains 19.6 meV per Pu or Os atom by a distortion that changes the crystal's symmetry, to which an opposed order led, and the comparison allows for that. Much of that gain may come from another filling of the f orbitals, and not from the atoms' moves.", "In its magnetic order, a distortion strains the crystal by up to 0.6%, which is averaged out in the structure that is given. Before that averaging, Pu has 6 O (4 at 2.24 and 2 at 2.27 Å).", "Spin–orbit coupling takes the ground state's density of states at the Fermi level from 0.13 to 0.05 per eV per atom."]}}